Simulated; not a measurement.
{"formula": "NiIr2O6", "space_group": "P4_2/mnm", "property": "plasma frequency and Fermi velocity", "method": {"name": "r²SCAN+U (U = 2.4 eV on Ni)", "program": "The DFT code and BoltzTraP2 26.3.1", "known_error": "In our tests on 28 metals, its plasma frequencies missed the measured ones by 13% in the median and were mostly too high, most of all in the magnets Fe and FeSn, at 1.7 and 2.6 times the measured."}, "notes": ["BoltzTraP2 interpolated the bands from 288 irreducible k-points. The sums over the Fermi surface are at 300 K, without spin–orbit coupling. The plasma frequency is Drude's, unscreened. All electrons are taken to have one mean free path λ, which isn't calculated. Correlations that make electrons heavier are left out.", "These figures depend on the U, and this method can leave a real Mott insulator metallic.", "These are the figures of the magnetic order that is given, and can change much with that order.", "The remaining notes are on the crystal's structure and ground state.", "r²SCAN+U can choose the wrong magnetic order, or give one to a crystal that really has none."], "caution": "Some of these results are doubtful; see the notes after them.", "structure": {"cell": {"a": 4.478, "c": 9.306}, "sites": [["Ni", "2a", 0, 0, 0], ["Ir", "4e", 0, 0, 0.3321], ["O", "4f", 0.3109, 0.3109, 0], ["O", "8j", 0.3031, 0.3031, 0.3312]], "relaxed_in": "r²SCAN+U (U = 2.4 eV on Ni)", "starting_structure": "a guess, made by putting other elements into another crystal's structure, and relaxing or resizing it with learned potentials"}, "values": {"plasma_frequency_eV": 1.47, "rms_fermi_velocity_1e5_m_per_s": 1.81, "resistivity_times_mean_free_path_1e-16_ohm_m2": 46.6, "lowest_plasma_frequency_eV": 1.02, "highest_plasma_frequency_eV": 1.65, "resistivity_times_mean_free_path_along_best_axis_1e-16_ohm_m2": 38.7, "resistivity_times_mean_free_path_along_worst_axis_1e-16_ohm_m2": 79.2, "spin_polarisation_of_current_percent": -5}, "ground_state": {"method": "r²SCAN+U", "program": "dft", "energy_above_hull_meV_per_atom": 0, "magnetic_order": "ferrimagnetic"}, "notes_on_the_results": {"notes": ["The plasma frequency is 1.65 eV in the ab plane and 1.02 along c, with a root mean square of 1.47.", "The resistivity times λ is 38.7 × 10⁻¹⁶ Ω m² in the ab plane and 79.2 along c, with a harmonic mean of 46.6.", "The mean plasma frequency is 1.02 eV for the majority spin and 1.06 eV for the minority spin, which add in squares. In these sums the two spins have 0.19 and 0.07 states per eV and atom, with root-mean-square velocities of 1.45 and 2.56 × 10⁵ m/s. With one relaxation time, the current's spin polarisation is 5%, in favour of the minority spin.", "In this method it has few carriers, whose number rests on a slight overlap of the bands, so these figures are only rough.", "The remaining notes are on the crystal's structure and ground state.", "The crystal comes out as a metal with its U, which suits insulators: a U favours moments, and an order of charges or orbitals that would open a gap can be missed.", "Spin–orbit coupling takes the ground state's density of states at the Fermi level from 0.29 to 0.39 per eV per atom."]}, "run_times": {"this_property": ["r²SCAN+U single point with band energies, 5 runs (18 atoms, 512 k-points, spin-polarised): from 41 s (bands at 50 k-points) to 1.8 min (bands at 320 k-points) on 16 vCPUs (AMD EPYC), summing to 5.8 min.", "BoltzTraP2, band interpolation and Boltzmann transport, 3 runs (18 atoms): from 5 s (14 bands, 50 irreducible k-points) to 7 s (15 bands, 288 irreducible k-points) on 4 vCPUs, summing to 18 s.", "Together these used 94 vCPU-minutes."]}}